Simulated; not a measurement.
{"formula": "Rb5YO4", "space_group": "Pmmn", "property": "electric field gradients and quadrupole couplings", "method": {"name": "r²SCAN+rVV10", "program": "dft", "known_error": "In our tests on 74 crystals, 83 quadrupole couplings of various elements lay typically 10% from the measured ones, and within 25% four times in five, though small ones can be far off."}, "notes": ["The gradients are for atoms at rest. Vzz is the tensor's principal value of largest size. A coupling is the size of eQVzz/h, for the isotope's tabulated quadrupole moment Q (Stone, IAEA, INDC(NDS)-0833, 2021). A site's number counts its element's sites in the structure's order.", "The remaining notes are on the crystal's structure and ground state.", "The gap in r²SCAN+rVV10 is typically 20 to 30% too narrow, by our tests."], "caution": "Some of these results are doubtful; see the notes after them.", "structure": {"origin_choice": 2, "cell": {"a": 8.426, "b": 8.926, "c": 6.54}, "sites": [["Rb", "2a", 0.25, 0.25, 0.1642], ["Rb", "8g", 0.0152, 0.5609, 0.26], ["Y", "2b", 0.25, 0.75, 0.7847], ["O", "4e", 0.25, 0.5448, 0.9618], ["O", "4f", 0.5317, 0.25, 0.3876]], "relaxed_in": "r²SCAN+rVV10", "starting_structure": "a calculated one from the Alexandria database"}, "values": {"sites": {"Rb1": {"Vzz_1e21_V_per_m2": -3.37, "asymmetry": 0.85, "Vzz_axis": "along a", "isotope": "87Rb", "quadrupole_coupling_size_MHz": 10.9, "highest_NQR_line_MHz": 6.07}, "Rb2": {"Vzz_1e21_V_per_m2": 9.32, "asymmetry": 0.51, "Vzz_axis": "at 85° to its shortest bond (to O)", "isotope": "87Rb", "quadrupole_coupling_size_MHz": 30.1, "highest_NQR_line_MHz": 15.7}, "Y": {"Vzz_1e21_V_per_m2": 5.23, "asymmetry": 0.37}, "O1": {"Vzz_1e21_V_per_m2": 2.13, "asymmetry": 0.59, "isotope": "17O", "quadrupole_coupling_size_MHz": 1.32, "highest_NQR_line_MHz": 0.374}, "O2": {"Vzz_1e21_V_per_m2": -1.48, "asymmetry": 0.65, "isotope": "17O", "quadrupole_coupling_size_MHz": 0.917, "highest_NQR_line_MHz": 0.257}}}, "ground_state": {"method": "r²SCAN+rVV10", "program": "dft", "energy_above_hull_meV_per_atom": 28, "magnetic_order": "none"}, "notes_on_the_results": {"notes": ["Where the asymmetry is near 1, Vzz's sign and axis say little."]}, "run_times": {"this_property": ["r²SCAN+rVV10 single point with electric field gradients (20 atoms, 72 k-points): 14 s on 16 vCPUs (Intel Xeon)."]}}